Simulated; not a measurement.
{"formula": "Ca3ZrSi2O9", "space_group": "P2_1/c", "property": "electronic permittivity and Born charges", "method": {"name": "HSE06 perturbation theory, with the ions held, on the structure from r²SCAN", "program": "dft", "known_error": "In our tests of HSE06 on 19 crystals without moments, the electronic permittivity was typically 2% from the measured one, and at worst 35% too low."}, "notes": ["The indices and the reflectance, at normal incidence, hold well below the gap and above the vibrations, and the polarisability is by Clausius and Mossotti's relation. A single permittivity is a mean over directions, and the single index and the reflectance follow from the mean electronic permittivity. The principal indices are listed lowest first, and the birefringence is their spread.", "Tensors have x along a and y in the plane of a and b, and a Born tensor is that of the atom at its site's listed position, with a row for each direction of the field. An element's sites are numbered in the structure's order.", "The structure's stability wasn't tested in HSE06.", "The remaining notes are on the crystal's structure and ground state.", "The gap in r²SCAN is typically 20 to 30% too narrow, by our tests."], "values": {"electronic_permittivity": 3.0, "refractive_index": 1.73, "principal_refractive_indices": [1.718, 1.731, 1.743], "birefringence": 0.025, "reflectance_below_the_gap": 0.072, "electronic_polarisability_Å3_per_formula_unit": 18.7, "electronic_permittivity_tensor": [[3.04, 0, 0.01], [0, 2.95, 0], [0.01, 0, 3.0]], "born_charges_e": [{"site": "Ca1", "mean": 2.47, "tensor": [[2.46, 0.05, 0.02], [0.09, 2.49, -0.25], [0, -0.15, 2.47]]}, {"site": "Ca2", "mean": 2.35, "tensor": [[2.57, 0.28, -0.06], [0.14, 2.33, -0.14], [-0.04, -0.23, 2.14]]}, {"site": "Ca3", "mean": 2.42, "tensor": [[2.34, -0.04, -0.08], [0.09, 2.29, 0.2], [0.04, 0.16, 2.62]]}, {"site": "Zr", "mean": 4.74, "tensor": [[5.16, 0.44, 0.22], [0.44, 4.1, 0.19], [0.04, 0.38, 4.94]]}, {"site": "Si1", "mean": 3.13, "tensor": [[2.97, 0.18, 0.07], [0, 3.36, -0.19], [0.07, -0.56, 3.06]]}, {"site": "Si2", "mean": 3.12, "tensor": [[3.17, 0.25, -0.04], [0.16, 3.19, 0.24], [0.07, 0.45, 3.01]]}, {"site": "O1", "mean": -2.08, "tensor": [[-2.08, 0.51, 0.66], [0.42, -2.04, -0.46], [0.63, -0.52, -2.13]]}, {"site": "O2", "mean": -2.23, "tensor": [[-2.21, 0.04, -0.64], [-0.02, -2.36, 0.27], [-0.54, 0.32, -2.12]]}, {"site": "O3", "mean": -2.01, "tensor": [[-1.45, -0.22, 0.08], [-0.17, -2.63, -0.24], [0.07, -0.35, -1.94]]}, {"site": "O4", "mean": -1.86, "tensor": [[-1.61, -0.06, -0.09], [-0.03, -1.64, 0.12], [-0.09, 0.18, -2.32]]}, {"site": "O5", "mean": -2.06, "tensor": [[-1.96, 0.64, -0.74], [0.48, -2.16, 0.43], [-0.7, 0.48, -2.07]]}, {"site": "O6", "mean": -2.23, "tensor": [[-2.85, -0.22, 0.63], [-0.39, -1.89, 0.27], [0.55, 0.06, -1.96]]}, {"site": "O7", "mean": -1.9, "tensor": [[-1.75, -0.2, -0.13], [-0.13, -2.04, -0.15], [-0.09, -0.12, -1.92]]}, {"site": "O8", "mean": -1.9, "tensor": [[-1.75, -0.06, 0.07], [-0.02, -1.57, -0.18], [0.08, -0.2, -2.36]]}, {"site": "O9", "mean": -1.96, "tensor": [[-3.01, -0.07, 0.02], [-0.02, -1.43, 0.17], [-0.09, 0.21, -1.42]]}]}, "measured": ["Measured: refractive index 1.658 (baghdadite, at 589 nm, middle principal value).", "Measured: refractive index 1.658 (baghdadite, single crystal, at 589 nm, middle principal value, natural, about 11% Ti on Zr site).", "Measured: refractive index 1.652 (baghdadite, at 589 nm, least principal value)."], "structure": {"cell": {"a": 7.374, "b": 10.181, "c": 10.425, "beta": 91.09}, "sites": [["Ca", "4e", 0.1183, 0.1721, 0.0883], ["Ca", "4e", 0.3646, 0.0788, 0.3871], ["Ca", "4e", 0.3732, 0.6955, 0.4003], ["Zr", "4e", 0.1228, 0.5643, 0.1149], ["Si", "4e", 0.1674, 0.6234, 0.6833], ["Si", "4e", 0.4017, 0.1352, 0.809], ["O", "4e", 0.0856, 0.0047, 0.2532], ["O", "4e", 0.095, 0.111, 0.511], ["O", "4e", 0.1063, 0.7363, 0.2436], ["O", "4e", 0.1418, 0.6191, 0.5308], ["O", "4e", 0.3061, 0.5002, 0.2631], ["O", "4e", 0.3425, 0.6083, 0.0154], ["O", "4e", 0.3557, 0.235, 0.2246], ["O", "4e", 0.3792, 0.1679, 0.9585], ["O", "4e", 0.3834, 0.6063, 0.7265]], "relaxed_in": "r²SCAN", "starting_structure": "a measured one from the Crystallography Open Database"}, "ground_state": {"method": "r²SCAN", "program": "dft", "energy_above_hull_meV_per_atom": 0, "magnetic_order": "none"}, "run_times": {"this_property": ["HSE06 single point (60 atoms, 4 k-points): 25 s on 16 vCPUs (AMD EPYC).", "HSE06 DFPT permittivity and Born charges with their ground state (60 atoms, 4 k-points, further k-points of its own for the field's response): 3.1 min on 32 vCPUs (Intel Xeon).", "Together these used 1.8 vCPU-hours."]}}